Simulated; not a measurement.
{"formula": "Ag4As", "space_group": "I4/m", "property": "Bader charges", "method": {"name": "r²SCAN, with Bader's analysis of the density", "program": "our DFT code", "known_error": "In our tests on over 100 crystals, our DFT code's and VASP's mean charges of an element differed by 0.01 e in the median, and by about 0.3 e at most, in perchlorates, where our DFT code's match a calculation with all the electrons."}, "notes": ["A Bader charge is not an oxidation state: in a salt it's usually smaller, and in an alloy it also counts how the atoms share the space.", "Our own script averages the atoms' charges, and gives any maximum of the density on a bond between two like atoms of a non-metal or metalloid to those atoms.", "Electrons between the atoms, as in an electride, count as an atom's unless the density has a maximum there."], "structure": {"cell": {"a": 6.547, "c": 4.124}, "sites": [["Ag", "8h", 0.197, 0.3973, 0], ["As", "2a", 0, 0, 0]], "relaxed_in": "r²SCAN", "starting_structure": "a calculated one from the Alexandria database"}, "values": {"mean_charges_e": {"Ag": 0.08, "As": -0.31}, "mean_basin_volumes_Å3": {"Ag": 17.1, "As": 19.8}}, "ground_state": {"method": "r²SCAN", "program": "our DFT code", "energy_above_hull_meV_per_atom": 88, "magnetic_order": "none"}, "run_times": {"this_property": ["Our DFT code, r²SCAN single point with Bader charges (5 atoms, 1,215 k-points): 17 s on 4 vCPUs (AMD EPYC)."]}}